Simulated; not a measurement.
{"formula": "BiCoSbO6", "space_group": "P4_2nm", "property": "Mössbauer parameters", "of": {"nucleus": "121Sb"}, "method": {"name": "r²SCAN", "program": "dft", "known_error": "In our tests its isomer shifts missed 16 measured ones by 0.5 mm/s on average, and its quadrupole couplings missed 83 measured ones of various elements, three of them Sb's, by 10% in the median."}, "notes": ["The parameters are for atoms at rest. Velocities are for the γ ray of 37.13 keV. They are calculated without the U, on the structure and in the magnetic order that r²SCAN+U gave. The coupling is eQVzz, for the ground level's tabulated quadrupole moment Q of −543 mb (Stone, IAEA, INDC(NDS)-0833, 2021).", "The hyperfine field rests on the calculated magnetic order, leaves out its orbital and dipolar parts, and isn't given as a value. At Sb in Pd₂MnSb it was 15% too large (Phys. Rev. C 13, OSTI 7362589).", "The isomer shift is against InSb, from the density at the nucleus by a straight line that is fitted to the measured shifts of 16 sites. In our tests that line put InSb itself at +0.47 mm/s, and not at zero. How well it ranks similar crystals hasn't been tested.", "Spin–orbit coupling is left out, which can move the gradients at and beside Bi and Sb. In our tests it moved some heavy elements' by next to nothing, and Bi's in Bi₂Se₃ by over half.", "The gradients are those of the magnetic state, whose order, uneven filling of the orbitals or slight distortion can give a site a gradient or an asymmetry that the structure's symmetry forbids.", "The remaining notes are on the crystal's structure and ground state.", "r²SCAN+U can choose the wrong magnetic order, or give one to a crystal that really has none."], "caution": "The crystal's structure or ground state is in some doubt; see the notes after the results.", "structure": {"cell": {"a": 4.753, "c": 9.578}, "sites": [["Bi", "2a", 0, 0, 0], ["Co", "2a", 0, 0, 0.3316], ["Sb", "2a", 0, 0, 0.6655], ["O", "4c", 0.1871, 0.1871, 0.5051], ["O", "4c", 0.1942, 0.1942, 0.8245], ["O", "4c", 0.2027, 0.2027, 0.1675]], "relaxed_in": "r²SCAN+U (U = 2.3 eV on Co)", "starting_structure": "a calculated one from the Alexandria database"}, "values": {"sites": {"Sb": {"isomer_shift_mm_per_s": 7.63, "quadrupole_coupling_mm_per_s": 2.18, "Vzz_1e21_V_per_m2": -4.96, "asymmetry": 0.53, "Vzz_axis": "along c", "contact_hyperfine_field_T": null}}}, "ground_state": {"method": "r²SCAN+U", "program": "dft", "energy_above_hull_meV_per_atom": 55, "magnetic_order": "antiferromagnetic"}, "notes_on_the_results": {"notes": ["At Sb the calculation gives a contact hyperfine field of size 3.9 T.", "By Löwdin's projections, Sb's valence shell holds 1.01 s and 1.75 p electrons, of which the p orbital along the axis of Vzz holds 0.58 electrons, and the two across it 0.58 each on average. These counts move charge from anions to cations, so they compare only between sites with like neighbours, and to about 0.03 electron. In our tests an imbalance of under 0.2 electron followed the gradient poorly. In a few test crystals an s electron was worth about −19 mm/s of shift, and a p electron +1.", "The remaining notes are on the crystal's structure and ground state.", "The electrons with a U may settle in several states, and this is the lowest that a search found in this cell.", "The crystal comes out as a metal with its U, which suits insulators: a U favours moments, and an order of charges or orbitals that would open a gap can be missed."]}, "run_times": {"this_property": ["r²SCAN single point, 3 runs (36 atoms, spin-polarised): from 50 s (24 k-points) to 5.0 min (224 k-points) on 16 vCPUs (AMD EPYC), summing to 10 min.", "r²SCAN single point with electric field gradients, 2 runs (36 atoms, spin-polarised): 97 s (108 k-points) and 4.4 min (224 k-points) on 16 vCPUs (AMD EPYC).", "Together these used 4.3 vCPU-hours."]}}